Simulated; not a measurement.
{"formula": "CaCrNiP2", "space_group": "I-4m2", "property": "electric field gradients and quadrupole couplings", "method": {"name": "r²SCAN", "program": "our DFT code", "known_error": "In our tests on 74 crystals, none a known magnet or with a U, 83 quadrupole couplings lay typically 10% from the measured ones, but small ones can be far off, and in four salts with nearly degenerate d orbitals Fe's Mössbauer splittings were mostly 1.6 to 3 times too large."}, "notes": ["The gradients are for atoms at rest. Vzz is the tensor's principal value of largest size. A coupling is the size of eQVzz/h, for the isotope's tabulated quadrupole moment Q (Stone, IAEA, INDC(NDS)-0833, 2021).", "The gradient at Ni is less sure than the known error says. In our repeats of gradients over 0.3 × 10²¹ V/m² that passed our other checks, our DFT code's and VASP's sizes differed by over a quarter at 17 of 48 sites of Ni and 12 of 44 of Ir, against 4% of all others.", "The gradients are those of the magnetic state, whose order, uneven filling of the orbitals or slight distortion can give a site a gradient or an asymmetry that the structure's symmetry forbids. Where it makes a site's atoms differ, the largest is given. An NQR line leaves out the hyperfine field of that order, which would split it.", "The remaining notes are on the crystal's structure and ground state.", "r²SCAN puts the magnetic metals Cr, Fe and Co too low in energy beside many of their compounds, so one that has been made can seem unstable, most of all where that element is among its competing phases.", "r²SCAN can give a metal moments that are too large, or that the real one lacks, and can choose the wrong order."], "caution": "Some of these results are doubtful; see the notes after them.", "structure": {"cell": {"a": 3.774, "c": 11.475}, "sites": [["Ca", "2a", 0, 0, 0], ["Cr", "2c", 0, 0.5, 0.25], ["Ni", "2d", 0, 0.5, 0.75], ["P", "4e", 0, 0, 0.3625]], "relaxed_in": "r²SCAN", "starting_structure": "a calculated one from the Alexandria database"}, "values": {"sites": {"Ca": {"Vzz_1e21_V_per_m2": -0.52, "asymmetry": 0.0, "Vzz_axis": "along c", "isotope": "43Ca", "quadrupole_coupling_size_MHz": 0.518, "highest_NQR_line_MHz": 0.111}, "Cr": {"Vzz_1e21_V_per_m2": 0.75, "asymmetry": 0.0, "isotope": "53Cr", "quadrupole_coupling_size_MHz": 2.72, "highest_NQR_line_MHz": 1.36}, "Ni": {"Vzz_1e21_V_per_m2": 0.36, "asymmetry": 0.0, "isotope": "61Ni", "quadrupole_coupling_size_MHz": 1.41, "highest_NQR_line_MHz": 0.707}, "P": {"Vzz_1e21_V_per_m2": -2.54, "asymmetry": 0.86}}}, "ground_state": {"method": "r²SCAN", "program": "our DFT code", "energy_above_hull_meV_per_atom": 34, "magnetic_order": "ferrimagnetic"}, "notes_on_the_results": {"notes": ["At Cr, Ni and P, a coarser mesh of k-points may change the gradient by up to a quarter, or by 0.04 × 10²¹ V/m² where it is small.", "Where the asymmetry is near 1, Vzz's sign and axis say little."]}, "run_times": {"this_property": ["Our DFT code, r²SCAN single point with electric field gradients (5 atoms, 4,500 k-points, spin-polarised): 59 s on 16 vCPUs (AMD EPYC).", "Our DFT code, r²SCAN single point with electric field gradients (5 atoms, 2,304 k-points, spin-polarised): 1.9 min on 4 vCPUs (AMD EPYC).", "Together these used 23 vCPU-minutes."]}}